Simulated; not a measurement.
{"property": "how strain changes a hop's barrier", "host": "3C-SiC", "formula": "SiC", "defect": "Ge on a site of Si paired with a vacancy of Si", "symbol": "Ge_Si–v_Si", "method": "Plane-wave PAW DFT, in a supercell of 256 sites with one k-point away from Γ, Gaussian smearing of 0.01 eV and no symmetry, at 0 K and without vibrations, dispersion or spin–orbit coupling. The starts are the lowest form and the highest saddle of the lowest path for long-range travel that a search with elastic bands had found in r²SCAN, without strain and with an older build. That path keeps the vacancy within 4.4 Å of the guest. r²SCAN relaxed the atoms to 0.005 eV/Å without strain, and to 0.01 at each strain of the series. The saddle, to twice those forces, came from a minimum-mode search that tested its curvature and order once but not its ends, and was mostly followed by relaxations across that mode and our own Newton steps along it. HSE06 and PBEsol each moved the atoms again, without strain. Each method has its own lattice and elastic constants, and its cutoff's middle is 450 eV in r²SCAN, 390 eV in HSE06 and 390 eV in PBEsol. Each relaxed cell was searched for lower electronic states, with an open shell's net spin held. A strained one starts from the unstrained structure and magnetic order, so another form may come lower under strain. Dipoles come from the stress less the perfect supercell's, averaged over the defect's own symmetry.", "known_error": "This kind missed its check against measurements. The main methods missed five measured migration volumes, all small, by 93% of their mean size on average. Only one was in a host with a gap, germanium, where r²SCAN has the right sign but over twice the size. No saddle's anisotropy was checked. A migration volume can depend on the supercell's size, mostly in oxides and Ge. In r²SCAN a larger supercell changed 13 of 77 migration volumes by over 10% and 0.5 Å³, with a median of 19% among those. Ten of them were among the 32 in oxides, and two among the five in Ge.", "definitions": "Strain and stress are positive in tension. The conventional cell's a lies along x and its b in the plane of x and y, and tensors are listed as xx, yy, zz, yz, xz and xy. The elastic dipole is minus the formation energy's slope in the strain, with the atoms' chemical potentials fixed. The relaxation volume is that energy's slope in the pressure, where 1 Å³ is 6.24 meV/GPa. It's the crystal's change of volume at a fixed number of sites. An atom's listed neighbours are only its nearest, and may leave out bonds that are over about a tenth longer. So these volumes and the series leave out the new site that a vacancy's atom may take elsewhere, which its formation volume and enthalpy would include. The barrier is the saddle's energy over the lowest form's, which needn't lie beside it, and leaves out the defect's formation. The migration dipole is the saddle's less the mean over the lowest form's orientations, and a positive migration volume means that pressure raises the barrier. Under biaxial strain the crystal is a film on the named plane with a free face, and under uniaxial stress a bar along the named direction with free sides, both by linear elasticity. Slopes are for the printed orientation under each equivalent plane or direction. The series takes at each sign the one that lowers the energy most, as if the defect could turn, and does so for the form and the saddle separately, so it gives the easiest copy of this hop, which needn't be enough for long-range travel. The barrier's slopes hold only while a strain splits the lowest form's orientations by less than kT.", "notes": ["This charge needn't be the stable one at a given Fermi level.", "The series changes the barrier by more than the margin at which the search met another saddle on this path and another form. No such rival was strained, so at the larger strains this needn't be the barrier to travel."], "host_crystal": {"space_group": "F-43m", "a_b_c_Å": {"r²SCAN": [4.357, 4.357, 4.357], "HSE06": [4.349, 4.349, 4.349], "PBEsol": [4.356, 4.356, 4.356]}, "volume_per_atom_Å3": {"r²SCAN": 10.34, "HSE06": 10.28, "PBEsol": 10.33}, "bulk_modulus_GPa": {"r²SCAN": 226, "HSE06": 232, "PBEsol": 221}, "elastic_constants_in_r²SCAN_GPa": {"C11": 413, "C12": 133, "C44": 260}, "band_gap_eV": {"r²SCAN": 1.72, "HSE06": 2.22, "PBEsol": 1.24}, "gap_under_pressure_meV_per_GPa": {"r²SCAN": -2.8, "HSE06": -2.6, "PBEsol": -4.0}}, "lowest_form": {"charge": 0, "net_spin_μB": 2, "structure_in_r²SCAN": {"point_group_within_0.04_Å": "m", "in_words": "One Ge has 3 C at 1.97 to 1.98 Å, and lies on a site of Si, which in the perfect crystal has 4 neighbours at a mean 1.89 Å. One C has 3 C at 1.58 Å, and lies 0.47 Å from a site of Si, which in the perfect crystal has 4 neighbours at a mean 1.89 Å. A site of C, which in the perfect crystal has 4 neighbours at a mean 1.89 Å, is empty, with 2 Si at 1.82 Å, 1 Ge at 1.82 Å and 1 C at 2.36 Å from its middle. The largest moments, in μB, are 0.47 on C, 0.27 on Ge, 0.13 on Si and 0.13 on Si.", "nearest_atoms_Å": ["Ge -1.16 -1.16 -0.23", "C 1.26 1.26 -0.57", "C 2.00 2.00 0.62", "C 2.00 0.08 -1.31", "C 0.08 2.00 -1.31", "Si 0.88 -1.11 1.95", "Si -1.11 0.88 1.95", "C -2.33 -2.33 0.84", "C -0.07 -2.30 -1.42", "C -2.30 -0.07 -1.42"]}, "Bader_charges_and_volumes_in_r²SCAN": "Ge +1.00 e and 13.8 Å³; C -0.09 e and 9.0 Å³; the perfect host's C -2.89 e and 16.4 Å³; the perfect host's Si +2.89 e and 4.2 Å³", "elastic_dipole_eV": {"r²SCAN": [-10.4, -10.4, -5.2, -6.5, -6.5, 12.5], "HSE06": [-11.3, -11.3, -5.7, -6.4, -6.4, 13.0], "PBEsol": [-11.1, -11.1, -6.7, -6.5, -6.5, 11.5]}, "relaxation_volume_Å3": {"r²SCAN": -6.1, "HSE06": -6.5, "PBEsol": -7.0}}, "saddle": {"charge": 0, "net_spin_μB": 2, "structure_in_r²SCAN": {"point_group_within_0.04_Å": "1", "in_words": "One Ge has 4 C at 1.95 to 1.98 Å, and lies on a site of Si, which in the perfect crystal has 4 neighbours at a mean 1.89 Å. One Si lies between the sites, with 1 C at 1.80 Å and 1 C at 2.11 Å. A site of Si, which in the perfect crystal has 4 neighbours at a mean 1.89 Å, is empty, with 4 C at 1.92 to 2.09 Å from its middle. A site of Si, which in the perfect crystal has 4 neighbours at a mean 1.89 Å, is empty, with 4 C at 1.88 to 2.10 Å from its middle. The largest moments, in μB, are 0.55 on C, 0.54 on C, -0.50 on C and 0.18 on C.", "nearest_atoms_Å": ["Ge -2.39 -0.80 -0.12", "Si 0.78 0.27 0.36", "C 0.80 0.27 -1.44", "C -1.21 0.23 1.07", "C 0.72 -1.81 1.03", "C 2.89 0.35 1.03", "C 0.90 2.36 1.04", "C -1.32 -1.94 -1.28", "C -3.56 0.30 -1.25", "C -3.56 -1.93 1.01", "C 3.09 -2.02 -1.36", "C -1.48 2.55 -1.36"]}, "Bader_charges_and_volumes_in_r²SCAN": "Ge +1.54 e and 10.2 Å³; Si +2.51 e and 5.8 Å³", "elastic_dipole_eV": {"r²SCAN": [-1.0, -0.5, 21.1, 0.0, 0.4, 3.7], "HSE06": [-0.9, -0.5, 21.5, 0.0, 0.4, 3.6], "PBEsol": [-3.3, -2.7, 19.9, -0.4, 0.6, 5.0]}, "relaxation_volume_Å3": {"r²SCAN": 4.6, "HSE06": 4.6, "PBEsol": 3.4}}, "hop": {"largest_moves_between_its_ends": "Si by (-2.2, 2.2, 0.0) Å", "barrier_eV": {"r²SCAN": 4.69, "HSE06": 5.32, "PBEsol": 5.38}, "migration_dipole_eV": {"r²SCAN": [7.6, 8.2, 29.8, 0.0, 0.4, 3.7], "HSE06": [8.5, 8.9, 31.0, 0.0, 0.4, 3.6], "PBEsol": [6.4, 6.9, 29.5, -0.4, 0.6, 5.0]}, "migration_volume_Å3": {"r²SCAN": 10.8, "HSE06": 11.1, "PBEsol": 10.3}, "slopes_of_the_barrier": {"meV_per_%_of_biaxial_strain": {"(0 0 1)": {"r²SCAN": 34, "HSE06": 34, "PBEsol": 75}, "(0 1 0)": {"r²SCAN": -322, "HSE06": -335, "PBEsol": -311}, "(1 0 0)": {"r²SCAN": -331, "HSE06": -341, "PBEsol": -319}}, "meV_per_%_of_strain_under_uniaxial_stress": {"[1 1 0]": {"r²SCAN": -16, "HSE06": -16, "PBEsol": -7}, "[1 -1 0]": {"r²SCAN": 53, "HSE06": 52, "PBEsol": 87}, "[1 0 -1]": {"r²SCAN": -167, "HSE06": -173, "PBEsol": -159}, "[0 1 1], [0 1 -1]": {"r²SCAN": -176, "HSE06": -180, "PBEsol": -169}, "[1 0 1]": {"r²SCAN": -175, "HSE06": -181, "PBEsol": -170}}}, "classical_rates_with_an_assumed_prefactor_of_1e13_per_s": {"at_400_°C": {"log10_of_hops_per_s": {"r²SCAN": -22.1, "HSE06": -26.9, "PBEsol": -27.3}, "factor_at_1_GPa_of_pressure": {"r²SCAN": 0.31, "HSE06": 0.3, "PBEsol": 0.33}, "range_of_the_methods_in_decades": 5.2}, "at_1000_°C": {"log10_of_hops_per_s": {"r²SCAN": -5.6, "HSE06": -8.1, "PBEsol": -8.3}, "factor_at_1_GPa_of_pressure": {"r²SCAN": 0.54, "HSE06": 0.53, "PBEsol": 0.56}, "range_of_the_methods_in_decades": 2.7}}}, "agreement_of_the_methods": "Each of the defect's volumes and slopes has 3 methods. Of the 11 that aren't close to zero, they agree on every sign, and their range is a median 8% of the largest size.", "series_in_r²SCAN": {"hydrostatic_pressure": {"volume_change_%": [-1.5, 0.0, 1.5], "pressure_GPa": [3.5, 0.0, -3.29], "lowest_form": {"change_in_formation_energy_meV": [-138, 0, 123], "mean_distance_from_Ge_to_its_3_nearest_C_Å": [1.968, 1.977, 1.986]}, "saddle": {"change_in_formation_energy_meV": [91, 0, -105], "mean_distance_from_Ge_to_its_4_nearest_C_Å": [1.955, 1.965, 1.975], "mean_distance_from_an_empty_site_of_Si_to_its_neighbours_less_any_that_has_left_its_site_Å": [1.968, 1.988, 2.007]}, "barrier_eV": [4.921, 4.692, 4.464]}, "biaxial_strain_on_(0 0 1)_unless_another_is_named": {"strain_%": [-2.0, -1.0, 0.0, 1.0, 2.0], "stress_GPa": [-9.86, -4.76, 0.0, 4.44, 8.59], "volume_change_per_unit_strain": 1.35, "lowest_form": {"plane": ["(0 0 1)", "(0 0 1)", null, "(0 1 0)", "(0 1 0)"], "change_in_formation_energy_meV": [-420, -192, 0, 69, 109], "mean_distance_from_Ge_to_its_3_nearest_C_Å": [1.961, 1.969, 1.977, 1.987, 1.997]}, "saddle": {"plane": ["(0 0 1)", "(0 0 1)", null, "(1 0 0)", "(1 0 0)"], "change_in_formation_energy_meV": [-416, -180, 0, -238, -522], "mean_distance_from_Ge_to_its_4_nearest_C_Å": [1.948, 1.956, 1.965, 1.974, 1.984], "mean_distance_from_an_empty_site_of_Si_to_its_neighbours_less_any_that_has_left_its_site_Å": [1.95, 1.968, 1.988, 2.005, 2.022]}, "barrier_eV": [4.696, 4.705, 4.692, 4.385, 4.06]}, "uniaxial_stress_along_[1 1 0]_unless_another_is_named": {"strain_%": [-1.0, 0.0, 1.0], "stress_GPa": [-5.02, 0.0, 4.75], "volume_change_per_unit_strain": 0.72, "lowest_form": {"direction": ["[1 -1 0]", null, "[1 1 0]"], "change_in_formation_energy_meV": [-221, 0, -33], "mean_distance_from_Ge_to_its_3_nearest_C_Å": [1.969, 1.977, 1.978]}, "saddle": {"direction": ["[1 -1 0]", null, "[0 1 1]"], "change_in_formation_energy_meV": [-131, 0, -126], "mean_distance_from_Ge_to_its_4_nearest_C_Å": [1.96, 1.965, 1.97], "mean_distance_from_an_empty_site_of_Si_to_its_neighbours_less_any_that_has_left_its_site_Å": [1.975, 1.988, 1.996]}, "barrier_eV": [4.782, 4.692, 4.598]}}, "run_times": ["r²SCAN relaxation and search for lower states of the perfect supercell, in the DFT code (256 atoms): 128 s on 8 vCPUs (AMD EPYC).", "r²SCAN relaxation and search for lower states, in the DFT code (255 atoms): 1,031 s on 8 vCPUs (Intel Xeon).", "r²SCAN relaxations and searches for lower states under strain of the perfect supercell, in the DFT code, 7 runs (256 atoms): 185 to 572 s each on 8 vCPUs (AMD EPYC).", "r²SCAN relaxations and searches for lower states under strain, in the DFT code (255 atoms): 1,525 s on 8 vCPUs (AMD EPYC).", "r²SCAN saddle search and search for lower states, in the DFT code (255 atoms): 5,624 s on 8 vCPUs (Intel Xeon).", "r²SCAN saddle searches and searches for lower states under strain, in the DFT code (255 atoms): 6,826 s on 8 vCPUs (Intel Xeon).", "HSE06 relaxation and search for lower states of the perfect supercell, in the DFT code (256 atoms): 32 s on one H200.", "HSE06 relaxation and search for lower states, in the DFT code (255 atoms): 1,431 s on 16 vCPUs (AMD EPYC 9755).", "HSE06 saddle search and search for lower states, in the DFT code (255 atoms): 1,449 s on 16 vCPUs (AMD EPYC).", "PBEsol relaxation and search for lower states of the perfect supercell, in the DFT code (256 atoms): 73 s on 8 vCPUs (AMD EPYC).", "PBEsol relaxation and search for lower states, in the DFT code (255 atoms): 487 s on 8 vCPUs (Intel Xeon).", "PBEsol saddle search and search for lower states, in the DFT code (255 atoms): 912 s on 8 vCPUs (Intel Xeon)."]}